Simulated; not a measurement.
{"formula": "Mg2Co12P7", "space_group": "P-6", "property": "magnetic moments under pressure", "method": {"name": "r²SCAN, from cells of slightly less and more volume with the shape and atoms relaxed, at 0 K", "program": "dft", "known_error": "In our tests of r²SCAN on three strongly magnetic metals, the net moment's fall with pressure was within 12% of the measured one in two of them, but three times too small in YFe₂, and in 29 crystals whose d ln m/d ln V was 1 or more, another meta-GGA found no magnetic order in half, and typically differed by a factor of two in the rest."}, "notes": ["The remaining notes are on the crystal's structure and ground state.", "r²SCAN can give a metal moments that are too large, or that the real one lacks, and can choose the wrong order."], "structure": {"cell": {"a": 8.862, "c": 3.467}, "sites": [["Mg", "1a", 0, 0, 0], ["Mg", "1d", "1/3", "2/3", 0.5], ["Co", "3j", 0.104, 0.396, 0], ["Co", "3j", 0.3924, 0.215, 0], ["Co", "3k", 0.0503, 0.7734, 0.5], ["Co", "3k", 0.5339, 0.0992, 0.5], ["P", "1e", "2/3", "1/3", 0], ["P", "3j", 0.079, 0.6271, 0], ["P", "3k", 0.2589, 0.0423, 0.5]], "relaxed_in": "r²SCAN", "starting_structure": "a measured one from the Crystallography Open Database"}, "values": {"log_moment_slope_with_log_volume": 3.44, "hydrostatic_bulk_modulus_GPa": 202}, "ground_state": {"method": "r²SCAN", "program": "dft", "energy_above_hull_meV_per_atom": 0, "magnetic_order": "ferromagnetic"}, "notes_on_the_results": {"notes": ["With 2% less and more volume (steps of 0.02 in ln V), and the shape and atoms relaxed, in the same magnetic order, the pressure changes by +4.24 and −3.85 GPa, which is a bulk modulus of 202 GPa. Each 1% of volume changes a by 0.28% and c by 0.45%.", "The integral of the spin density's size, which is 0.28 μB per atom, changes by −7.07% when squeezed and by +6.68% when stretched, so d ln m/d ln V is 3.44. The net moment changes by −0.267 and +0.258 μB per formula unit."]}, "run_times": {"this_property": ["r²SCAN relaxation in a fixed cell, 5 runs (21 atoms, 504 k-points, spin-polarised): from 90 s (2 steps) to 4.4 min (5 steps) on 16 vCPUs (AMD EPYC), summing to 12 min."]}}